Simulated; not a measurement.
{"formula": "C13H12N2O5", "space_group": "P-1", "property": "band gap", "method": {"name": "HSE06, without phonons or spin–orbit coupling, but for the values that name the coupling", "program": "dft", "known_error": ""}, "notes": ["Coordinates of k are in the reciprocal axes of the conventional cell."], "values": {"band_gap_eV": 2.26, "gap_type": "direct", "valence_top_at": "zone-boundary point k = (0.5, 0, 0.5)", "conduction_bottom_at": "zone-boundary point k = (0.5, 0, 0.5)", "least_direct_gap_eV": 2.26, "band_gap_with_spin_orbit_eV": 2.26}, "structure": {"cell": {"a": 8.349, "b": 8.629, "c": 9.584, "alpha": 69.33, "beta": 80.78, "gamma": 63.74}, "sites": [["C", "2i", 0.0026, 0.0055, 0.2391], ["C", "2i", 0.021, 0.1162, 0.2993], ["C", "2i", 0.0217, 0.7855, 0.1476], ["C", "2i", 0.0949, 0.6313, 0.1041], ["C", "2i", 0.1261, 0.8422, 0.2037], ["C", "2i", 0.1819, 0.9581, 0.8034], ["C", "2i", 0.1871, 0.1104, 0.3411], ["C", "2i", 0.2425, 0.3844, 0.5224], ["C", "2i", 0.2794, 0.5299, 0.1171], ["C", "2i", 0.3007, 0.1117, 0.9077], ["C", "2i", 0.3101, 0.7374, 0.2163], ["C", "2i", 0.3088, 0.219, 0.4734], ["C", "2i", 0.3852, 0.5818, 0.1729], ["H", "2i", 0.0116, 0.5909, 0.062], ["H", "2i", 0.1495, 0.3789, 0.6159], ["H", "2i", 0.176, 0.5087, 0.4314], ["H", "2i", 0.285, 0.094, 0.027], ["H", "2i", 0.3017, 0.2448, 0.8471], ["H", "2i", 0.3423, 0.4079, 0.0841], ["H", "2i", 0.3562, 0.3929, 0.5564], ["H", "2i", 0.3748, 0.0923, 0.5629], ["H", "2i", 0.3924, 0.777, 0.26], ["H", "2i", 0.3999, 0.2247, 0.3784], ["H", "2i", 0.4254, 0.0054, 0.8871], ["H", "2i", 0.5274, 0.4988, 0.1837], ["O", "2i", 0.1533, 0.2114, 0.4286], ["O", "2i", 0.1725, 0.5808, 0.7717], ["O", "2i", 0.2256, 0.7559, 0.5612], ["O", "2i", 0.3234, 0.8322, 0.7946], ["O", "2i", 0.3338, 0.0262, 0.2972], ["N", "2i", 0.1412, 0.7287, 0.6759], ["N", "2i", 0.158, 0.0961, 0.8544]], "relaxed_in": "r²SCAN+rVV10", "starting_structure": "a measured one from the Crystallography Open Database"}, "ground_state": {"method": "r²SCAN+rVV10", "program": "dft", "energy_above_hull_meV_per_atom": 333, "band_gap_eV": 1.57, "magnetic_order": "none"}, "notes_on_the_results": {"notes": ["Spin–orbit coupling doesn't change the gap in r²SCAN on this structure, and so is taken not to change HSE06's.", "The remaining notes are on the crystal's structure and ground state.", "Its volume ends 8% smaller than in the measured structure from which it began. The calculation leaves out thermal and zero-point expansion."]}, "run_times": {"this_property": ["HSE06 single point with band energies (64 atoms, 18 k-points, bands at 6 k-points): 38 s on 32 vCPUs (Intel Xeon).", "r²SCAN single point, 2 runs (64 atoms): 5 s (18 k-points) and 21 s (80 k-points) on 16 vCPUs.", "r²SCAN single point with band energies, 3 runs (64 atoms, 18 k-points): from 16 s (bands at 25 k-points) to 21 s (bands at 98 k-points) on 16 vCPUs (Intel Xeon), summing to 57 s.", "r²SCAN+SOC single point with band energies (64 atoms, 18 k-points, with a search for the band edges over many further k-points): 39 s on 16 vCPUs (Intel Xeon).", "Together these used 53 vCPU-minutes.", "Of these, the runs added for a study of the band edges with spin–orbit coupling (methods run: r²SCAN, r²SCAN+SOC) used 33 vCPU-minutes.", "A calculation may also rest on runs that weren't added for it."]}}